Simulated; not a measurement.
{"formula": "PuS2I2", "space_group": "C2/m", "property": "refractive index and optical absorption", "method": {"name": "r²SCAN+rVV10 by independent particles, moved to HSE06's gap, without excitons, local fields, phonons or spin–orbit coupling", "program": "dft", "known_error": "We have no test on magnets, and in our tests on 54 other crystals with direct gaps over 1.2 eV, it missed the refractive index measured below the gap by 3% on average."}, "notes": ["Spin–orbit coupling, which is left out, splits a partly filled f shell, and may change the gap and this spectrum markedly.", "The onsets share the error of HSE06's gap. We have no test on such magnets, and in our tests on four magnetic dioxides of actinides HSE06 missed the measured gap by 0.3 eV on average.", "The remaining notes are on the crystal's structure and ground state.", "A partly filled 5f shell has several states in r²SCAN, and a calculation can end in one that is up to 0.1 eV per atom above the lowest, with another gap and another ranking of the magnetic orders.", "r²SCAN puts the filled 5f levels of plutonium too high and the empty ones too low, so the real gap may be much wider than r²SCAN's, as it was by 1.5 to 2 eV in our tests of three dioxides.", "r²SCAN+rVV10 can choose the wrong magnetic order, or give one to a crystal that really has none."], "caution": "The crystal's structure or ground state is in some doubt; see the notes after the results.", "structure": {"cell": {"a": 7.628, "b": 12.81, "c": 7.48, "beta": 110.29}, "sites": [["Pu", "4g", 0, 0.1444, 0], ["S", "4i", 0.1087, 0, 0.2897], ["S", "4i", 0.2837, 0, 0.1358], ["I", "8j", 0.2472, 0.1842, 0.7482]], "relaxed_in": "r²SCAN+rVV10", "starting_structure": "a calculated one from the Alexandria database"}, "values": {"refractive_index_at_long_wavelengths": 2.51, "electronic_permittivity": 6.3, "refractive_index_at_589_nm": 2.31, "refractive_index_at_589_nm_by_polarisation": {"along b": 2.0, "at 35° from a": 2.23, "at 15° from c": 2.65}, "birefringence_at_long_wavelengths": 0.287, "birefringence_at_589_nm": 0.657, "abbe_number": null, "onset_of_direct_absorption_at_1_per_μm_eV": 1.42, "onset_above_band_gap_eV": 0.08, "onset_of_direct_absorption_at_10_per_μm_eV": 1.66, "direct_absorption_at_589_nm_per_μm": 12, "efficiency_of_an_ideal_solar_cell_0.5_μm_thick_by_direct_absorption_percent": 31.2}, "ground_state": {"method": "r²SCAN+rVV10", "program": "dft", "energy_above_hull_meV_per_atom": 0, "magnetic_order": "antiferromagnetic", "kind_of_order_is_decided_in_this_method": false}, "notes_on_the_results": {"notes": ["Every transition is moved up by 0.68 eV, which makes the least direct gap 1.36 eV, as in HSE06. The band gap in HSE06 is 1.34 eV, and without phonons nothing is absorbed between the two.", "The transition across r²SCAN+rVV10's least direct gap is forbidden or nearly so: its Kane energy 2|p|²/m is under 0.01 eV. No transition at that point up to 3.0 eV higher has a mean Kane energy of 1 eV.", "The polarisations' onsets lie close together: their spread, from where one reaches 1 per μm to where all do, is 0.05 eV.", "Up to 8 eV, the mean ε₂, smoothed by 0.1 eV, has peaks of 5.2 at 1.8 eV, 3.5 at 4.0 eV and 6.6 at 7.3 eV.", "Light of 589 nm lies above the direct gap, so the index there is the real part of a complex one, which we haven't tested and which can change fast with the wavelength. The mean index doesn't rise from 656 nm to 486, where it is 2.59 and 2.19, so it has no Abbe number.", "Sunlight (AM1.5G) offers 35.0 mA/cm² above the band gap of 1.34 eV, of which a film 500 nm thick on a mirror, with no reflection at its front, absorbs 32.5. With only the radiative loss of a perfect absorber with that gap, a film's efficiency would be 31.2%.", "In a magnet one shift for all transitions is crude, and those within an ion's own shell, which colour many such crystals, are missing. Local fields would lower the index and the absorption most for light polarised perpendicular to its layers. In our tests on four layered semiconductors, that index less the one within the layers was 0.2 to 0.6 too high, so a large birefringence may be half the real one, and a small one many times too small or of the wrong sign. With Pu, spin–orbit coupling could lower the edge by anything from almost nothing to about 1.2 eV, and no value from this spectrum is corrected for that. If p, d or f levels of Pu and I form a band edge, spin–orbit coupling mixes them, which can brighten a weak or forbidden transition, though not one that parity forbids. r²SCAN+rVV10 misplaces the f levels of Pu, so the transitions from or to them are unreliable.", "The remaining notes are on the crystal's structure and ground state.", "The ground state's moments on plutonium are the spins alone, without the orbital moments that spin–orbit coupling brings. The real moments on plutonium, and their order, may be quite different, or they may vanish.", "The magnetic order is undecided, since the lowest states are too close to rank with confidence.", "The gap depends on the order: in r²SCAN+rVV10 and on the same k-points, another state, with a net moment of 4.0 μB per formula unit, has a gap that is 0.06 eV narrower."]}, "run_times": {"this_property": ["HSE06 single point with band energies, 2 runs (20 atoms, 12 k-points, bands at 4 k-points, spin-polarised): 54 to 78 min each on 32 vCPUs (Intel Xeon).", "PBEsol+U single point, 2 runs (20 atoms, 4 k-points, spin-polarised): 23 s to 4.0 min each on 4 vCPUs (AMD EPYC).", "PBEsol+U search for the lowest filling of the orbitals (20 atoms, 4 k-points, spin-polarised, light settings): 3.9 min on 4 vCPUs (AMD EPYC).", "r²SCAN+rVV10 single point with independent-particle optics, 2 runs (20 atoms, 60 k-points, spin-polarised): 4.1 min (1 k-point for the optics, 82 empty bands) and 23 min (165 empty bands, k·p interpolation between the k-points) on 16 vCPUs.", "Together these used 78 vCPU-hours."]}}